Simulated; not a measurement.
{"formula": "Cs3TeF8", "space_group": "I-42m", "property": "Bader charges", "method": {"name": "r²SCAN, with Bader's analysis of the density", "program": "our DFT code", "known_error": "In our tests on over 100 crystals, our DFT code's and VASP's mean charges of an element differed by 0.01 e in the median, and by about 0.3 e at most, in perchlorates, where our DFT code's match a calculation with all the electrons."}, "notes": ["A Bader charge is not an oxidation state: in a salt it's usually smaller, and in an alloy it also counts how the atoms share the space.", "Our own script averages the atoms' charges, and gives any maximum of the density on a bond between two like atoms of a non-metal or metalloid to those atoms.", "The values leave out spin–orbit coupling.", "The remaining notes are on the crystal's structure and ground state.", "r²SCAN can choose the wrong magnetic order, or give one to a crystal that really has none."], "caution": "The crystal's structure or ground state is in some doubt; see the notes after the results.", "structure": {"cell": {"a": 7.211, "c": 9.209}, "sites": [["Cs", "2a", 0, 0, 0], ["Cs", "4d", 0, 0.5, 0.25], ["Te", "2b", 0, 0, 0.5], ["F", "8i", 0.1202, 0.1202, 0.3147], ["F", "8i", 0.1945, 0.1945, 0.5645]], "relaxed_in": "r²SCAN", "starting_structure": "a calculated one from the Alexandria database"}, "values": {"mean_charges_e": {"Cs": 0.93, "Te": 3.15, "F": -0.74}, "mean_basin_volumes_Å3": {"Cs": 36.6, "Te": 9.8, "F": 15.0}}, "ground_state": {"method": "r²SCAN", "program": "our DFT code", "energy_above_hull_meV_per_atom": 39, "magnetic_order": "antiferromagnetic"}, "notes_on_the_results": {"notes": ["The remaining notes are on the crystal's structure and ground state.", "Another structure of this formula, one built by analogy with a form of Cs₃BiF₈, in space group P6_3mc, lies 37 meV per atom below the crystal.", "Where a spin is spread over several atoms, as here, the gap in r²SCAN was typically about half of HSE06's in our tests.", "By the formula's charges, its Te has a partly filled s shell, so in the real crystal those ions may split into two valences, and have no moments. In our tests the lowest forms of BaBiO₃, SrBiO₃ and BiO₂ had two Bi sites and no moments."]}, "run_times": {"this_property": ["Our DFT code, r²SCAN single point with Bader charges (24 atoms, 192 k-points, spin-polarised): 92 s on 16 vCPUs (Intel Xeon)."]}}